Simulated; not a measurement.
{"material": "amorphous SiO₂/largely crystalline HfO₂ with an oxide layer of 50% Mg and 50% Sm", "family": "dipole layers between amorphous silica and largely crystalline hafnia", "design": {"dopant": "Mg", "codopant": "Sm", "share": 50}, "added_cations_1e14_per_cm2": {"Mg": 3.63, "Sm": 3.63}, "method": "Learned potentials made this structure. NEP89 quenched the two films, and PET-MAD relaxed them, and then, with every mass set to 25 u, melted the middle of the stack at 5000 K, held it at 3200 K for 4.5 ps, cooled it to 1400 K in 9 ps and then to 100 K, and relaxed it. r²SCAN in our DFT code at 500 eV (PAW, Γ point, dipole correction) then relaxed it for up to 12 steps, towards 0.12 eV/Å. Atoms tagged 0 stayed where the potentials put them, and those tagged 2 moved as one body. The undoped stacks' and crystalline oxides' values were calculated beforehand in our DFT code, with the same PAW files. A threshold shift is the vacuum step of a blank, which is the same stack with a layer of HfO₂, less this stack's. The learned potential is poor for open 4f shells, so it melted Y in place of Sm, and only the DFT relaxation tells the two apart. There Sm is trivalent, with its 4f electrons held in the core, so their levels are left out of the gap.", "check_against_measurements": "This method missed its check: for six elements, differences between mean shifts were 0.32 V off, where 0.25 was allowed and predicting no change gives 0.44. That supports a large change's direction, and not its size. The other quantities are unchecked. No measured shift was compared for Sm.", "limits": "There is no silicon channel, gate metal or fixed charge, and the layer was put at the interface by hand. The potentials have no explicit long-range electrostatics. PET-MAD's energies favour large dipoles more than r²SCAN's do, so it probably exaggerates differences between layers. The slab's free faces can set its gap. The melt's height is fixed by an assumed volume for each oxide, which the added thickness mostly repeats.", "note": "This is one small glass. Its step scatters from glass to glass by 0.6 to 1.2 V, depending on the layer, so only the mean of many is a prediction. A state's shares are as our DFT code divides it among the atoms, and another division would give other shares.", "caution": "Some of these results are doubtful; see the notes after them.", "zero_of_the_shifts": "The blank only adds HfO₂ to HfO₂, which should shift nothing, yet its vacuum step lies 0.26 ± 0.05 V from that of the stack with no layer, for an unknown cause. So the zero of these shifts is unsure by about that much, and those from the blank were mostly more negative than the measured ones.", "threshold_shift_of_all_cells_V": {"mean": -0.436, "standard_error": 0.072, "cells": 128, "mean_from_the_stack_with_no_layer": -0.172}, "r2SCAN": {"vacuum_step_hafnia_less_silica_eV": -0.671, "slab_gap_eV": 4.238, "highest_filled_state_shares": {"O": 0.95, "Si": 0.0, "Hf": 0.03, "Mg": 0.0, "Sm": 0.01}, "lowest_empty_state_shares": {"O": 0.6, "Si": 0.13, "Hf": 0.09, "Mg": 0.08, "Sm": 0.1}, "threshold_shift_V": -0.822, "largest_force_left_eV_per_angstrom": 0.112, "dopants": {"Mg": {"effective_coordination_number": 4.12, "oxygen_bond_angstrom": 2.017, "share_of_its_oxygens_on_Si": 0.5, "share_of_its_oxygens_on_Hf": 0.44}, "Sm": {"effective_coordination_number": 4.84, "oxygen_bond_angstrom": 2.297, "share_of_its_oxygens_on_Si": 0.53, "share_of_its_oxygens_on_Hf": 0.42}}, "Si_O_Si_bridges": 42, "oxygens_on_one_Si": 12, "O_O_bonds": 0}, "HSE06_on_that_structure": {"vacuum_step_hafnia_less_silica_eV": -0.774, "slab_gap_eV": 5.239}, "structure_from_the_learned_potentials": {"cell_angstrom": [10.5, 10.5, 29.0], "elements": "O Si Si O O Si Si O O Si O O Si O O O O O Si O O O O O O O O O Si O O Si O O O Si Si O O O Si O O O Si O O Si O O Si Si Si O Si O O O O Si O O Si Si Si O Si Si O O O O Hf Hf O Hf Hf O O O Hf Hf O O O O O O O O O O Hf O O O Hf Hf Hf O O O O O O Hf O Hf O O O O O O O O O Hf Hf Hf O O O Hf O O O Hf O O Hf Hf Hf O O Hf O O Hf O O Hf O Hf Mg Sm O O Sm Sm O Mg O O Mg O Mg O O O Sm O", "tags": "100010111110100100110000101010101110111100001000010111000110101000100110121112112212122212122221121221112221121211222221211111121211212222111122111111111111111111", "positions_angstrom": [[10.134, 0.036, 10.172], [2.773, 7.508, 6.32], [5.548, 6.995, 7.124], [3.584, 1.217, 8.065], [3.003, 1.973, 10.835], [3.217, 6.475, 8.831], [9.762, 5.926, 10.766], [4.809, 2.668, 12.921], [3.938, 10.18, 10.104], [4.092, 9.643, 11.632], [8.475, 6.866, 10.773], [2.497, 7.604, 7.92], [2.523, 3.39, 14.673], [8.548, 8.969, 6.162], [0.393, 4.509, 6.899], [0.515, 9.936, 12.613], [6.854, 7.806, 7.636], [10.115, 5.268, 9.262], [3.903, 1.255, 9.654], [2.909, 8.505, 11.964], [9.142, 8.653, 8.733], [6.147, 5.694, 6.363], [2.276, 0.732, 5.933], [8.913, 0.657, 7.699], [2.719, 6.329, 16.337], [10.33, 0.14, 5.555], [9.596, 1.696, 12.086], [8.212, 4.478, 7.606], [9.892, 0.186, 11.797], [4.796, 1.503, 5.783], [7.252, 3.772, 13.339], [2.027, 4.667, 6.853], [2.99, 6.608, 10.397], [7.357, 0.148, 10.013], [5.286, 2.034, 9.966], [0.05, 9.358, 9.153], [6.211, 3.306, 9.612], [3.719, 0.286, 12.709], [5.729, 9.38, 11.793], [0.627, 6.578, 11.555], [6.69, 4.342, 7.063], [7.545, 0.778, 5.439], [4.416, 7.71, 6.168], [2.776, 3.269, 6.443], [7.03, 10.413, 11.602], [5.593, 3.934, 8.206], [2.401, 5.958, 5.885], [9.656, 5.201, 7.714], [9.346, 6.672, 7.103], [6.435, 2.175, 15.161], [8.824, 0.057, 6.167], [3.478, 1.881, 12.413], [1.859, 7.56, 11.047], [1.091, 8.442, 9.969], [1.202, 10.078, 6.26], [2.55, 5.073, 8.341], [4.798, 6.534, 8.485], [9.335, 4.852, 11.959], [6.439, 4.356, 10.761], [6.364, 1.635, 6.196], [7.775, 2.614, 9.502], [6.475, 1.238, 7.778], [6.298, 2.454, 13.56], [3.366, 1.736, 6.55], [7.773, 1.135, 8.762], [0.888, 9.844, 7.851], [3.188, 6.178, 14.796], [8.456, 7.984, 7.428], [6.737, 3.186, 5.951], [4.394, 7.212, 14.454], [6.84, 1.298, 12.462], [1.851, 8.677, 5.667], [4.451, 3.325, 19.446], [4.481, 2.139, 23.135], [2.81, 2.171, 19.018], [7.82, 3.022, 19.343], [1.228, 8.658, 19.436], [2.73, 0.991, 23.559], [1.926, 6.68, 13.909], [8.096, 9.834, 17.883], [2.728, 10.057, 22.032], [6.233, 10.055, 22.03], [0.972, 4.447, 17.87], [4.48, 3.392, 21.553], [4.413, 4.907, 18.15], [6.232, 8.682, 23.5], [9.731, 8.682, 23.511], [7.991, 8.644, 21.549], [2.265, 10.253, 15.588], [2.728, 6.244, 23.561], [6.242, 9.934, 19.886], [4.48, 0.668, 21.744], [9.728, 4.802, 22.036], [7.98, 5.92, 21.741], [6.231, 0.99, 23.558], [2.811, 9.846, 19.95], [7.773, 8.622, 19.462], [4.48, 7.39, 23.132], [2.518, 5.832, 18.214], [0.972, 8.644, 21.549], [7.983, 3.394, 21.552], [0.593, 6.929, 18.526], [6.471, 5.764, 16.231], [0.605, 1.902, 17.56], [0.979, 0.671, 21.743], [2.727, 4.803, 22.039], [4.479, 5.917, 21.746], [0.993, 3.08, 19.413], [6.246, 4.534, 19.954], [6.232, 3.432, 23.506], [7.757, 4.448, 17.957], [7.982, 0.671, 21.74], [6.087, 7.404, 19.746], [8.22, 6.98, 18.361], [0.979, 3.393, 21.556], [2.726, 8.683, 23.5], [6.23, 6.242, 23.559], [7.982, 2.138, 23.134], [6.23, 4.804, 22.035], [6.235, 5.976, 18.295], [4.481, 8.642, 21.549], [9.706, 1.912, 19.774], [3.596, 4.621, 14.498], [2.534, 0.785, 17.158], [5.402, 7.832, 17.434], [0.985, 9.968, 17.968], [9.7, 4.517, 19.784], [7.982, 7.39, 23.131], [3.015, 7.511, 19.142], [9.726, 3.43, 23.51], [9.7, 0.55, 18.301], [6.056, 7.569, 15.47], [0.977, 7.391, 23.133], [2.575, 4.563, 19.938], [9.727, 6.238, 23.561], [9.73, 10.052, 22.034], [9.73, 0.987, 23.561], [0.978, 5.918, 21.745], [4.59, 8.9, 19.177], [9.436, 4.869, 16.059], [5.995, 2.183, 18.884], [9.604, 5.578, 18.032], [2.73, 3.433, 23.511], [0.979, 2.137, 23.138], [8.424, 3.081, 11.737], [7.13, 5.862, 12.159], [1.063, 4.088, 14.743], [6.923, 9.402, 15.335], [1.529, 8.929, 14.146], [6.497, 0.566, 16.884], [8.281, 1.889, 17.575], [0.342, 3.392, 16.341], [2.338, 2.459, 13.35], [10.115, 7.943, 14.551], [8.412, 8.765, 14.071], [2.773, 2.521, 16.016], [7.494, 4.102, 15.91], [8.42, 9.779, 12.232], [9.742, 9.545, 19.877], [7.386, 7.068, 13.914], [10.372, 5.851, 14.091], [4.37, 10.435, 17.686]]}, "structure_after_r2SCAN": {"cell_angstrom": [10.5, 10.5, 29.0], "elements": "O Si Si O O Si Si O O Si O O Si O O O O O Si O O O O O O O O O Si O O Si O O O Si Si O O O Si O O O Si O O Si O O Si Si Si O Si O O O O Si O O Si Si Si O Si Si O O O O Hf Hf O Hf Hf O O O Hf Hf O O O O O O O O O O Hf O O O Hf Hf Hf O O O O O O Hf O Hf O O O O O O O O O Hf Hf Hf O O O Hf O O O Hf O O Hf Hf Hf O O Hf O O Hf O O Hf O Hf Mg Sm O O Sm Sm O Mg O O Mg O Mg O O O Sm O", "tags": "100010111110100100110000101010101110111100001000010111000110101000100110121112112212122212122221121221112221121211222221211111121211212222111122111111111111111111", "positions_angstrom": [[10.109, 0.07, 10.129], [2.773, 7.508, 6.32], [5.548, 6.995, 7.124], [3.584, 1.217, 8.065], [2.895, 1.93, 10.747], [3.217, 6.475, 8.831], [9.618, 5.976, 10.67], [4.69, 2.76, 12.69], [3.978, 10.162, 10.05], [4.098, 9.646, 11.581], [8.308, 6.882, 10.55], [2.497, 7.604, 7.92], [2.426, 3.409, 14.574], [8.548, 8.969, 6.162], [0.393, 4.509, 6.899], [0.486, 10.108, 12.584], [6.854, 7.806, 7.636], [10.115, 5.268, 9.262], [3.876, 1.235, 9.635], [2.907, 8.542, 11.884], [9.142, 8.653, 8.733], [6.147, 5.694, 6.363], [2.276, 0.732, 5.933], [8.913, 0.657, 7.699], [2.534, 6.505, 15.894], [10.33, 0.14, 5.555], [9.472, 1.804, 11.979], [8.212, 4.478, 7.606], [9.846, 0.3, 11.743], [4.796, 1.503, 5.783], [7.102, 3.834, 13.299], [2.027, 4.667, 6.853], [2.924, 6.568, 10.397], [7.32, 0.142, 9.982], [5.245, 2.022, 9.954], [0.05, 9.358, 9.153], [6.194, 3.257, 9.583], [3.75, 0.319, 12.628], [5.732, 9.349, 11.759], [0.436, 6.665, 11.436], [6.69, 4.342, 7.063], [7.545, 0.778, 5.439], [4.416, 7.71, 6.168], [2.776, 3.269, 6.443], [7.0, 10.436, 11.57], [5.593, 3.934, 8.206], [2.401, 5.958, 5.885], [9.656, 5.201, 7.714], [9.346, 6.672, 7.103], [6.167, 2.228, 14.985], [8.824, 0.057, 6.167], [3.378, 1.885, 12.321], [1.809, 7.538, 11.075], [1.124, 8.488, 9.974], [1.202, 10.078, 6.26], [2.55, 5.073, 8.341], [4.798, 6.534, 8.485], [9.16, 4.944, 11.864], [6.461, 4.259, 10.758], [6.364, 1.635, 6.196], [7.766, 2.61, 9.465], [6.475, 1.238, 7.778], [6.13, 2.513, 13.402], [3.366, 1.736, 6.55], [7.773, 1.135, 8.762], [0.888, 9.844, 7.851], [3.107, 6.187, 14.403], [8.456, 7.984, 7.428], [6.737, 3.186, 5.951], [4.372, 7.162, 14.03], [6.732, 1.336, 12.369], [1.851, 8.677, 5.667], [4.183, 3.385, 19.067], [4.204, 2.162, 22.75], [2.537, 2.199, 18.786], [7.57, 3.049, 18.986], [0.95, 8.652, 19.052], [2.453, 1.013, 23.174], [1.908, 6.644, 13.409], [7.914, 9.824, 17.51], [2.451, 10.079, 21.646], [5.957, 10.078, 21.645], [0.7, 4.472, 17.486], [4.204, 3.415, 21.168], [4.142, 4.962, 17.754], [5.956, 8.705, 23.115], [9.454, 8.704, 23.126], [7.715, 8.667, 21.163], [2.334, 10.455, 15.326], [2.452, 6.266, 23.175], [6.0, 9.956, 19.494], [4.204, 0.69, 21.359], [9.452, 4.824, 21.651], [7.704, 5.943, 21.355], [5.955, 1.013, 23.173], [2.507, 9.856, 19.569], [7.511, 8.637, 19.084], [4.204, 7.412, 22.747], [2.249, 5.864, 17.774], [0.696, 8.666, 21.163], [7.706, 3.417, 21.166], [0.336, 6.946, 18.105], [6.218, 5.8, 15.898], [0.375, 1.918, 17.23], [0.703, 0.694, 21.358], [2.451, 4.826, 21.653], [4.203, 5.94, 21.36], [0.722, 3.131, 19.062], [5.966, 4.571, 19.576], [5.956, 3.454, 23.121], [7.491, 4.47, 17.6], [7.706, 0.693, 21.355], [5.822, 7.411, 19.387], [7.958, 6.997, 17.993], [0.703, 3.415, 21.171], [2.45, 8.706, 23.115], [5.954, 6.265, 23.174], [7.706, 2.16, 22.748], [5.954, 4.826, 21.65], [5.982, 5.986, 17.944], [4.205, 8.665, 21.163], [9.475, 1.929, 19.449], [3.508, 4.617, 14.284], [2.322, 0.837, 16.992], [5.222, 7.951, 17.074], [0.728, 9.957, 17.566], [9.428, 4.543, 19.41], [7.706, 7.412, 22.746], [2.742, 7.525, 18.721], [9.45, 3.452, 23.124], [9.468, 0.564, 17.972], [5.928, 7.635, 15.185], [0.7, 7.413, 22.747], [2.304, 4.636, 19.536], [9.451, 6.261, 23.175], [9.454, 10.074, 21.648], [9.454, 1.009, 23.176], [0.702, 5.941, 21.359], [4.316, 8.904, 18.861], [9.167, 4.853, 15.721], [5.728, 2.233, 18.538], [9.333, 5.599, 17.663], [2.454, 3.455, 23.126], [0.703, 2.159, 22.753], [8.261, 3.194, 11.657], [6.84, 6.076, 11.986], [0.974, 4.122, 14.589], [6.762, 9.458, 14.99], [1.549, 8.957, 14.07], [6.199, 0.582, 16.639], [8.074, 1.922, 17.275], [-0.016, 3.366, 16.006], [2.249, 2.412, 13.292], [10.088, 8.015, 14.508], [8.397, 8.834, 14.012], [2.737, 2.612, 15.937], [7.224, 4.156, 15.496], [8.407, 9.853, 12.191], [9.489, 9.559, 19.509], [7.471, 7.087, 13.804], [10.196, 5.901, 13.859], [4.104, 10.457, 17.494]]}, "notes_on_the_results": {"known_limit": "Where our DFT code holds a lanthanide's 4f shell in the core, it uses pslibrary's PAW files with an added f projector. That projector was set by agreement with VASP, so a repeat in VASP isn't wholly independent. "}, "run_times": ["melt and quench of 2 cells with the learned potential PET-MAD, 64 runs (162 atoms): 2,073 to 5,385 s each on 4 vCPUs (AMD EPYC, Intel Xeon).", "r²SCAN relaxation in our DFT code, 128 runs (162 atoms): 126 to 837 s each on 16 vCPUs (AMD EPYC, Intel Xeon).", "HSE06 single point in our DFT code, 4 runs (162 atoms): 454 to 574 s each on 16 vCPUs (AMD EPYC)."]}